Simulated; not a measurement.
{"formula": "Pb2AuI7", "space_group": "P-1", "property": "band gap under pressure", "method": {"name": "r²SCAN+rVV10, from cells of slightly less and more volume with the shape and atoms relaxed, at 0 K", "program": "dft", "known_error": "In our tests of r²SCAN on nine mostly stiff crystals without moments, the gap's dE/d ln V was on average 1.0 eV from the measured one and its dE/dP 7 meV per GPa, though a soft crystal's error per GPa can be many times that."}, "notes": ["The slopes leave out spin–orbit coupling, which can change them.", "The remaining notes are on the crystal's structure and ground state.", "With spin–orbit coupling a gap in r²SCAN+rVV10 is usually too narrow, so it needn't be nearer the real one than the gap without."], "caution": "Some of these results are doubtful; see the notes after them.", "structure": {"cell": {"a": 4.53, "b": 7.454, "c": 12.251, "alpha": 76.01, "beta": 84.22, "gamma": 73.19}, "sites": [["Pb", "2i", 0.3413, 0.2267, 0.6415], ["Au", "1a", 0, 0, 0], ["I", "1b", 0, 0, 0.5], ["I", "2i", 0.0197, 0.8997, 0.8045], ["I", "2i", 0.2367, 0.2904, 0.9049], ["I", "2i", 0.3007, 0.4634, 0.3629]], "relaxed_in": "r²SCAN+rVV10", "starting_structure": "a calculated one from the Open Quantum Materials Database"}, "values": {"gap_slope_with_pressure_meV_per_GPa": null, "gap_slope_with_log_volume_eV": null, "least_direct_gap_slope_with_log_volume_eV": null, "hydrostatic_bulk_modulus_GPa": 16.0}, "ground_state": {"method": "r²SCAN+rVV10", "program": "dft", "energy_above_hull_meV_per_atom": 0, "band_gap_eV": 0.98, "band_gap_with_spin_orbit_eV": 0.87, "magnetic_order": "none"}, "notes_on_the_results": {"notes": ["With 2% less and more volume (steps of 0.02 in ln V), and the shape and atoms relaxed, the pressure changes by +0.35 and −0.29 GPa, which is a bulk modulus of 16.0 GPa. Each 1% of volume changes a by 0.34%, b by 0.52% and c by 0.19%, and the angles too.", "The r²SCAN+rVV10 gap changes by −27 meV when squeezed and by +43 meV when stretched. Those make no single slope. The squeezed side alone gives a dE/d ln V of 1.33 eV and the stretched side 2.14, and neither counts as a result.", "The least direct gap changes by +1 meV when squeezed and by +19 meV when stretched. Those make no single slope. The squeezed side alone gives a dE/d ln V of −0.06 eV and the stretched side 0.95, and neither counts as a result.", "The remaining notes are on the crystal's structure and ground state.", "In our tests on compounds of Rh, Ir, Pd, Pt or Au with oxygen or a halogen, so narrow a gap in r²SCAN+rVV10 was typically 45 to 65% narrower than HSE06's, which may itself be too wide."]}, "run_times": {"this_property": ["r²SCAN+rVV10 relaxation in a fixed cell, 11 runs (10 atoms, 120 k-points): from 25 s (4 steps) to 58 s (6 steps) on 16 vCPUs, summing to 6.7 min.", "r²SCAN+rVV10 single point with band energies, 3 runs (10 atoms, bands at 38 k-points): from 12 s to 16 s (both of those: 30 k-points) on 16 vCPUs (AMD EPYC), summing to 41 s.", "Together these used 2.0 vCPU-hours."]}}